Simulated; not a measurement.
{"formula": "Ca2CoRh2", "space_group": "Immm", "property": "relaxed structure and formation energy", "method": {"name": "r²SCAN", "program": "dft", "known_error": "On magnetic metals in our tests, it missed measured formation enthalpies by 0.08 eV per atom and volumes by 2% on average. Its competing phases and elements may have used any of our builds. Put on one zero, their energies agreed within 0.13 meV per atom in nine of ten, but about one magnetic run in fifty ended in another state."}, "notes": ["A learned potential took the relaxation's first steps, and DFT finished it. No distortion of lower symmetry was looked for, except any that an order of spins or orbitals brings, so the crystal may be unstable against one.", "The hull is built from a list of measured and predicted phases of these elements, in the same method. Most of those were relaxed by a learned potential and then loosely by DFT, which in a few left the potential's cell as it was.", "In our tests the cohesive energies of 22 transition metals missed by 0.4 eV per atom on average, and a compound carries its elements' errors in proportion.", "The states at the Fermi level are averaged over about 0.1 eV.", "Our list of phases has no other structure of this formula, so none was compared.", "r²SCAN puts the magnetic metals Cr, Fe and Co too low in energy beside many of their compounds, so one that has been made can seem unstable, most of all where that element is among its competing phases. In our tests, the formation energies of CoSb, Co₂P, Zr₂Co, HfCo₂, FeGe, FeSi and Cr₃Si lay about 0.1 to 0.2 eV per atom above measured ones, but those of Pt's alloys with Cr or Fe (CrPt₃, FePt, FePt₃ and Fe₃Pt) lay about as far below.", "r²SCAN can give a metal moments that are too large, or that the real one lacks, and can choose the wrong order."], "structure": {"cell": {"a": 4.01, "b": 5.496, "c": 8.952}, "sites": [["Ca", "4i", 0, 0, 0.2967], ["Co", "2b", 0, 0.5, 0.5], ["Rh", "4g", 0, 0.261, 0]], "relaxed_in": "r²SCAN", "before_relaxation": {"source": "a calculated one from the Alexandria database", "space_group": "Immm", "cell": {"a": 4.083, "b": 5.435, "c": 8.987}, "sites": [["Ca", "4i", 0, 0, 0.2968], ["Co", "2b", 0, 0.5, 0.5], ["Rh", "4g", 0, 0.2594, 0]]}}, "values": {"formation_energy_eV_per_atom": -0.276, "energy_above_hull_meV_per_atom": 42, "cohesive_energy_eV_per_atom": 4.23, "band_gap_eV": 0.0, "states_at_fermi_level_per_eV_per_atom": 0.48, "unenhanced_sommerfeld_coefficient_mJ_per_K2_per_mol_of_atoms": 1.14, "density_g_per_cm3": 5.81, "volume_Å3_per_atom": 19.73, "magnetic_order": "antiferromagnetic", "kind_of_order_is_decided_in_this_method": true, "net_moment_μB_per_formula_unit": 0.0, "dimensions_of_bonding": 3, "is_polar": false, "nearest_neighbours_Å": {"Co–Rh": 2.47, "Ca–Rh": 3.01}, "neighbours": {"Ca": "6 Rh (4 at 3.01 and 2 at 3.02 Å), 4 Co (2 at 3.30 and 2 at 3.33 Å) and 4 Ca at 3.50 Å", "Co": "4 Rh at 2.47 Å and 8 Ca (4 at 3.30 and 4 at 3.33 Å) [distorted icosahedron]", "Rh": "2 Co at 2.47 Å, 2 Rh at 2.63 and 2.87 Å and 6 Ca (4 at 3.01 and 2 at 3.02 Å)"}, "lowest_mixture_of_other_formulas": [{"formula": "CaRh2", "space_group": "P6_3/mmc", "share_of_atoms": 0.45, "formation_energy_eV_per_atom": -0.448, "structure_is_by_analogy": true}, {"formula": "Ca5Rh2", "space_group": "C2/c", "share_of_atoms": 0.35, "formation_energy_eV_per_atom": -0.333, "structure_is_from": "Alexandria"}, {"formula": "Co", "share_of_atoms": 0.2}], "energy_above_that_mixture_meV_per_atom": 42}, "notes_on_the_results": {"notes": ["The formation energy is relative to fcc Ca, ferromagnetic fcc Co (lower in r²SCAN than its usual form) and fcc Rh."]}, "run_times": {"relaxation_and_ground_state": ["The learned potential PET-OMat, first guess at the structure, which DFT may not use (5 atoms): 8 s on 4 vCPUs (Intel Xeon).", "r²SCAN single point, 10 runs: from 5 s (5 atoms, 120 k-points, spin-polarised) to 22 s (5 atoms, 1,024 k-points, spin-polarised) on 4 vCPUs (AMD EPYC), summing to 1.8 min.", "r²SCAN single point, 5 runs (10 atoms, spin-polarised): from 11 s (240 k-points, light settings) to 27 s (512 k-points) on 16 vCPUs, summing to 97 s.", "r²SCAN relaxation, 4 runs (spin-polarised): from 8 s (5 atoms, 432 k-points, 5 steps) to 25 s (10 atoms, 512 k-points, 5 steps) on 16 vCPUs, summing to 67 s.", "r²SCAN single point with band energies (10 atoms, 512 k-points, bands at 209 k-points, spin-polarised): 27 s on 16 vCPUs (Intel Xeon).", "Together these used 59 vCPU-minutes."]}}